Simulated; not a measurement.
{"formula": "Mg2Pd3Sn", "space_group": "Cmmm", "property": "relaxed structure and formation energy", "method": {"name": "r²SCAN", "program": "dft", "known_error": "On alloys and other crystals with few anions or none in our tests, it missed measured formation enthalpies by 0.05 eV per atom and volumes by 1.5% on average. Its competing phases and elements may have used any of our builds. Put on one zero, their energies agreed within 0.13 meV per atom in nine of ten, but about one magnetic run in fifty ended in another state."}, "notes": ["A learned potential took the relaxation's first steps, and DFT finished it. No distortion of lower symmetry was looked for, except any that an order of spins or orbitals brings, so the crystal may be unstable against one.", "The values with spin–orbit coupling rest on a further run, with no atom moved. All the others leave it out.", "The hull is built from a list of measured and predicted phases of these elements, in the same method. Most of those were relaxed by a learned potential and then loosely by DFT, which in a few left the potential's cell as it was.", "In our tests the cohesive energies of 22 transition metals missed by 0.4 eV per atom on average, and a compound carries its elements' errors in proportion.", "The states at the Fermi level are averaged over about 0.1 eV.", "A label such as Pd1 counts that element's sites, in the structure's order.", "The formation energy is relative to hcp Mg, fcc Pd (ferromagnetic in r²SCAN, unlike the real metal; the moments lower that metal by about 10 meV per Pd atom) and grey Sn.", "r²SCAN puts grey tin, the reference for Sn, about 0.1 eV per atom too far below white tin, the metal (against the real difference in Mehl et al., arXiv:2010.07168). So a metal's formation energy can be about 0.1 eV too high for each Sn atom, as our fit to measured intermetallics also finds, with a wide scatter. That changes its energy above the hull only where elemental Sn is a competing phase."], "structure": {"cell": {"a": 4.453, "b": 13.404, "c": 3.315}, "sites": [["Mg", "4i", 0, 0.3299, 0], ["Pd", "2c", 0.5, 0, 0.5], ["Pd", "4j", 0, 0.1655, 0.5], ["Sn", "2a", 0, 0, 0]], "relaxed_in": "r²SCAN", "before_relaxation": {"source": "a calculated one from the Alexandria database", "space_group": "Cmmm", "cell": {"a": 4.529, "b": 13.627, "c": 3.288}, "sites": [["Mg", "4i", 0, 0.33, 0], ["Pd", "2c", 0.5, 0, 0.5], ["Pd", "4j", 0, 0.1664, 0.5], ["Sn", "2a", 0, 0, 0]]}}, "values": {"formation_energy_eV_per_atom": -0.661, "energy_above_hull_meV_per_atom": 34, "cohesive_energy_eV_per_atom": 3.82, "band_gap_eV": 0.0, "states_at_fermi_level_per_eV_per_atom": 0.34, "unenhanced_sommerfeld_coefficient_mJ_per_K2_per_mol_of_atoms": 0.79, "density_g_per_cm3": 8.17, "volume_Å3_per_atom": 16.49, "magnetic_order": "none", "formation_energy_with_spin_orbit_eV_per_atom": -0.655, "band_gap_with_spin_orbit_eV": 0.0, "states_at_fermi_level_with_spin_orbit_per_eV_per_atom": 0.34, "dimensions_of_bonding": 3, "is_polar": false, "nearest_neighbours_Å": {"Mg–Pd": 2.76, "Pd–Sn": 2.77}, "neighbours": {"Mg": "8 Pd (2 at 2.76, 4 at 2.78 and 2 at 2.82 Å), 2 Mg at 3.09 Å and 2 Sn at 3.19 Å", "Pd1": "4 Sn at 2.78 Å, 4 Mg at 2.82 Å and 4 Pd at 3.14 Å", "Pd2": "6 Mg (2 at 2.76 and 4 at 2.78 Å), 2 Sn at 2.77 Å and 4 Pd (2 at 3.14 and 2 at 3.18 Å)", "Sn": "8 Pd (4 at 2.77 and 4 at 2.78 Å) and 4 Mg at 3.19 Å"}, "shortest_distances_of_other_pairs_Å": {"Sn–Sn": 3.31}, "lowest_mixture_of_other_formulas": [{"formula": "Mg3Pd4Sn", "space_group": "I4/mmm", "share_of_atoms": 0.667, "formation_energy_eV_per_atom": -0.695, "structure_is_from": "Alexandria"}, {"formula": "MgPd2Sn", "space_group": "Fm-3m", "share_of_atoms": 0.333, "formation_energy_eV_per_atom": -0.666, "structure_is_from": "the Materials Project"}], "energy_above_that_mixture_meV_per_atom": 25}, "notes_on_the_results": {"notes": ["The crystal lies 34 meV per atom above another structure of this formula, one from Alexandria in space group P-3m1. That structure has a formation energy of −0.695 eV per atom and 16.3 Å³ per atom, and is listed with 6 atoms in its primitive cell. On its own mesh of k-points, that structure's gap is zero in r²SCAN.", "No lower state came from starting with parallel spins."]}, "run_times": {"relaxation_and_ground_state": ["The learned potential PET-MAD, first guess at the structure, which DFT may not use (6 atoms): 17 s on 4 vCPUs (Intel Xeon).", "r²SCAN single point, 5 runs (6 atoms): from 8 s (96 k-points, spin-polarised) to 28 s (320 k-points, spin-polarised, light settings) on 4 vCPUs, summing to 95 s.", "r²SCAN relaxation (6 atoms, 384 k-points, 6 steps): 22 s on 4 vCPUs (AMD EPYC).", "r²SCAN relaxation (6 atoms, 864 k-points, 5 steps): 11 s on 16 vCPUs (AMD EPYC).", "r²SCAN single point with band energies (6 atoms, 432 k-points, bands at 359 k-points): 7 s on 16 vCPUs (AMD EPYC).", "r²SCAN single point with density of states (6 atoms, 243 k-points, 1,944-point k-mesh for the density of states): 30 s on 4 vCPUs (Intel Xeon).", "r²SCAN+SOC single point with density of states (6 atoms, 243 k-points, 1,944-point k-mesh for the density of states): 13 s on 16 vCPUs (AMD EPYC).", "Together these used 19 vCPU-minutes."]}}